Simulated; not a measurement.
{"property": "capture of carriers at a defect's level", "host": "wurtzite AlN", "formula": "AlN", "space_group": "P6_3mc", "defect": "Zr on a site of Al next to an interstitial H", "symbol": "Zr_Al–H_i", "level": "(+2/+1)", "method": "Every value is calculated by DFT, and not measured, in our plane-wave PAW DFT code. Each is under its method's name: the screened hybrid HSE06; DD-r²SCAN, which is r²SCAN with a share of 1/ε∞ = 0.236 of unscreened exact exchange; the middle-range hybrid HISS; or plain r²SCAN, whose gap is too narrow. The cell has 160 sites, on r²SCAN's lattice, with one mean-value k-point and smooth cutoffs centred on 480 eV (HSE06 and HISS) and 510 eV (DD-r²SCAN and r²SCAN). Each charge's start came from a search of many sites, shapes and spins in r²SCAN and HSE06, on an earlier build. HSE06 relaxed those starts. To find two states that a downhill path joins, one charge's structure is then given the other charge and relaxed. Each method relaxed both states at those spins, and followed each along the line through the minima, with closed shells kept unpolarised. Lower electronic states were searched for at both minima's structures, and not at the other points. The points take a looser SCF tolerance than the default, which moved a test's energy by under 0.2 meV. Where the carrier leaves its orbital on the defect, the difference of the two curves is extended as a straight line. Levels have Kumagai and Oba's correction (Phys. Rev. B 89, 195205), and count from that method's own band edges. The ions beyond the cell are added, as a second vibration that a point charge displaces, to the relaxation energies, Huang–Rhys factors, light, barriers and cross-sections. Cross-sections follow Alkauskas, Yan and Van de Walle (Phys. Rev. B 90, 075202), on each method's anharmonic curves. All take HSE06's electron–phonon coupling with the bands within 26 meV of the edge, uncorrected for the cell's charge, and a point charge's Sommerfeld factor at HSE06's harmonic mean mass. That analysis is by our own code. There is no spin–orbit coupling, dispersion term, vibrational entropy or narrowing of the gap by vibrations.", "lab_check": {"result": "This kind missed most of the marks that were set before it was compared with measurements. Only its levels passed. The figures are HSE06's, mostly for Si, Ge and GaN, and no gate oxide or silicon nitride was checked.", "levels": "Passed in HSE06 and DD-r²SCAN, and missed in the other two. 55 of 57 were found, and missed by 0.13 eV on average (10% of the gap), and by up to 0.67. DD-r²SCAN's missed by 0.13, HISS's by 0.18 and r²SCAN's by 0.28. Differences within a host missed by 0.14 eV, which is 90% of their mean size, though those over 0.2 eV had the right sign in 93% of pairs. The only three in oxides (Ga₂O₃ and ZnO) were all about 0.4 eV too shallow (34 to 71% of their depth). HSE06's gaps of GaN and AlN are 8% too narrow, and the other hybrids' 5 to 16% too wide. Oxides' gaps may be further off.", "relaxation_energies": "Missed. 20 were too large by 0.17 eV on average (53% of the measured mean), as an offset and not a factor, and the other hybrids' were larger still. In GaN about 0.07 eV of that comes from how the measured ones are defined. Changes within a host were good to 28%, and those over 0.1 eV had the right sign in 96% of pairs. Ten phonon energies were 37% too low, largely as they leave out the ions beyond the cell.", "light": "Missed. All 16 energies were too low, by 0.45 eV on average (17%; DD-r²SCAN's missed by 12% and HISS's by 11%) and by up to 1.3 in ZnO, though changes over 0.2 eV within a host all had the right sign. Ten widths in GaN were within 11% on average, but their order was unreliable.", "cross_sections": "Missed badly. 30 of 44 got a value. The 16 that release under three times their relaxation energy were off by a median factor of 10, and by up to 10⁵. The other 14 were off by a median factor of about 6,000, and by up to 10¹⁰ or more, nearly all too low, as were all 7 at attractive centres.", "barriers": "Missed. The cross-sections' own had a value for only 11, which missed by 0.02 eV on average, or as much as their size. Of the 16 classical barriers on the curves, 8 were under 0.1 eV, and the rest were 0.12 to 2.3 eV. So a high barrier or a small cross-section here doesn't show that the real capture is slow."}, "known_error": "A random sample, of 69 levels of 25 defects, was repeated in HSE06 in a cell about twice as large, at one k-point. In gaps over 2 eV the levels moved by 0.3% of the gap on average, the relaxation energies by 1.5% of their mean and the barriers by 5% of theirs. In narrower gaps those were 1.3%, 7% and 27%, the last mostly in a few cases. Cross-sections typically moved under twofold, but at worst by over 10⁵ (in Ge). By the later, fuller set of those repeats, about one in nine distances between the minima, and one in seven Huang–Rhys factors, moved by 10% or more. Searching 26 crossings in all coordinates changed their barriers by about 20% of their mean, and lowered 5 by over 0.1 eV. In a small cell, VASP's HSE06 repeated 172 sums of the two relaxation energies to 0.3% of their mean in the wider gaps, and to 0.5% in the narrower. In one more it ended in another electronic state, and was 55% higher. A barrier that rests on an extended curve is rough. Searching 61 defects again, with three times the random moves, found a lower state at 7 of their 183 stable charges (4%).", "definitions": "Q is the mass-weighted distance along the straight line from the higher charge's minimum (x = 0) to the lower's (x = 1). A charge's relaxation energy is its energy at the other's structure above its own minimum. Its phonon energy is from the cell's curvature along Q about that minimum, and its Huang–Rhys factor counts the phonons in its relaxation. A barrier on the curves is the least classical energy at which the two states meet, with the carrier at its band's edge. Tunnelling or a crossing off the line can make a real activation energy far lower, and a repulsive centre's field adds to it. Marcus's is (released − λ)²/4λ, for the mean relaxation energy λ, where the two are within twofold. A capture is inverted if it releases more than the final charge's relaxation energy. Light's energies are vertical ones, between the level and that band's edge. They're given where they lie in the gap and both charges keep the carrier on the defect, and don't show that it glows. A width is at half height, for a Gaussian. It takes one vibration along the line for all those in the cell, and so is narrower than they would give wherever soft and stiff ones both take part. A cross-section is for direct capture by many phonons alone, into one final structure, and is the coefficient over √(3kT/m), with the density-of-states mass. It leaves out capture through excited or hydrogen-like states, other vibrations, Auger capture and light, so a real one can be far larger. The carrier is taken to be in its band, though many oxides trap holes by themselves. A host's atom between the sites, with an empty site beside it, has sometimes just swung aside by about 1 Å, with its bonds whole. A small v is a vacancy.", "notes_with_values_in_HSE06_unless_they_name_another_method": ["Some of these results are doubtful; see the notes after them."], "band_gap_eV": {"HSE06": 5.59, "DD-r²SCAN": 6.65, "HISS": 6.62, "r²SCAN": 4.91}, "level_above_valence_band_eV": {"HSE06": 3.66, "DD-r²SCAN": 4.14, "HISS": 4.09, "r²SCAN": 3.15}, "distance_between_the_minima_u½Å": {"HSE06": 1.67, "DD-r²SCAN": 1.62, "HISS": 1.61, "r²SCAN": 1.63}, "longest_move_of_an_atom_Å": {"HSE06": 0.14, "DD-r²SCAN": 0.13, "HISS": 0.13, "r²SCAN": 0.14}, "part_of_each_relaxation_energy_from_ions_beyond_the_cell_eV": 0.2, "states": [{"charge": 2, "net_spin_μB": 0, "structure_in_HSE06": "One Zr lies on a 4-fold site of Al, with 5 N at 2.01 to 2.86 Å. One H lies between the sites, with 1 N at 1.03 Å. Those two atoms are 3.14 Å apart.", "relaxation_energy_eV": {"HSE06": 0.81, "DD-r²SCAN": 0.85, "HISS": 0.88, "r²SCAN": 0.79}, "phonon_energy_meV": {"HSE06": 44, "DD-r²SCAN": 48, "HISS": 49, "r²SCAN": 44}, "Huang_Rhys_factor": {"HSE06": 16.0, "DD-r²SCAN": 16.0, "HISS": 16.0, "r²SCAN": 15.0}}, {"charge": 1, "net_spin_μB": 1, "structure_in_HSE06": "One Zr lies on a 4-fold site of Al, with 5 N at 2.05 to 2.71 Å. One H lies between the sites, with 1 N at 1.02 Å. Those two atoms are 3.23 Å apart.", "relaxation_energy_eV": {"HSE06": 0.8, "DD-r²SCAN": 0.84, "HISS": 0.87, "r²SCAN": 0.77}, "phonon_energy_meV": {"HSE06": 42, "DD-r²SCAN": 45, "HISS": 46, "r²SCAN": 42}, "Huang_Rhys_factor": {"HSE06": 16.0, "DD-r²SCAN": 16.0, "HISS": 16.0, "r²SCAN": 15.0}}], "electron_capture": {"reaction": "Zr_Al–H_i(+2) + e⁻ → Zr_Al–H_i(+1)", "centre": "attractive", "energy_released_eV": {"HSE06": 1.93, "DD-r²SCAN": 2.51, "HISS": 2.52, "r²SCAN": 1.76}, "barrier_rests_on_an_extended_curve_in": "HSE06, DD-r²SCAN, HISS and r²SCAN", "Marcus's_barrier_eV": {"HSE06": 0.39, "DD-r²SCAN": 0.81, "HISS": 0.78, "r²SCAN": 0.31}, "emitted_light_eV": {"HSE06": 1.13, "DD-r²SCAN": 1.66, "HISS": 1.65, "r²SCAN": 0.99}, "its_width_at_0_K_eV": {"HSE06": 0.51, "DD-r²SCAN": 0.53, "HISS": 0.54, "r²SCAN": 0.5}, "absorbed_light_that_frees_the_carrier_eV": {"HSE06": 2.74, "DD-r²SCAN": 3.36, "HISS": 3.4, "r²SCAN": 2.55}, "doubts_on_the_cross_section": "An attractive centre often captures much faster through its hydrogen-like states.", "direct_multiphonon_cross_section_at_300_K_cm²": {"HSE06": 7e-19, "DD-r²SCAN": 8.2e-22, "HISS": 1.5e-21, "r²SCAN": 3.2e-18}, "its_range_among_the_hybrids_in_decades": 2.9, "in_HSE06": {"coupling_eV_per_u½Å": 0.0052, "coupling_taken_at": "Zr_Al–H_i(+1)", "Sommerfeld_factor_at_300_K": 22.0, "coefficient_at_300_K_cm³_per_s": 1.5e-11, "cross_section_cm²": {"150 K": 6.4e-19, "450 K": 1.2e-18}, "its_activation_energy_near_300_K_eV": 0.02}}, "hole_capture": {"reaction": "Zr_Al–H_i(+1) + h⁺ → Zr_Al–H_i(+2)", "centre": "repulsive", "energy_released_eV": {"HSE06": 3.66, "DD-r²SCAN": 4.14, "HISS": 4.09, "r²SCAN": 3.15}, "barrier_on_the_curves_eV": {"HSE06": "over 2.5", "DD-r²SCAN": "over 2.5", "HISS": "over 2.5"}, "Marcus's_barrier_eV": {"HSE06": "over 2.5", "DD-r²SCAN": "over 2.5", "HISS": "over 2.5", "r²SCAN": 1.8}, "emitted_light_eV": {"HSE06": 2.85, "DD-r²SCAN": 3.29, "HISS": 3.22, "r²SCAN": 2.36}, "its_width_at_0_K_eV": {"HSE06": 0.51, "DD-r²SCAN": 0.53, "HISS": 0.54, "r²SCAN": 0.51}, "absorbed_light_that_frees_the_carrier_eV": {"HSE06": 4.46, "DD-r²SCAN": 4.98, "HISS": 4.97, "r²SCAN": 3.92}, "doubts_on_the_cross_section": "In HSE06 the capture releases over three times its relaxation energy, where one vibration gives far too little, and other routes usually take over.", "direct_multiphonon_cross_section_at_300_K_cm²": {"HSE06": "under 1e-24", "DD-r²SCAN": "under 1e-24", "HISS": "under 1e-24", "r²SCAN": "under 1e-24"}, "in_HSE06": {"coupling_eV_per_u½Å": 0.012, "coupling_taken_at": "Zr_Al–H_i(+2)", "Sommerfeld_factor_at_300_K": 0.0011}}, "agreement_between_methods": {"the_level_lies": {"in the gap's upper half": "HSE06, DD-r²SCAN, HISS and r²SCAN"}, "the_lower_barrier_on_the_curves_is": {"the electron's": "HSE06, DD-r²SCAN, HISS and r²SCAN"}, "the_electron's_capture_is": {"inverted": "HSE06, DD-r²SCAN, HISS and r²SCAN"}, "the_hole's_capture_is": {"inverted": "HSE06, DD-r²SCAN, HISS and r²SCAN"}, "range_of_λ_among_the_hybrids_as_percent_of_its_mean": 8}, "atoms_in_HSE06": {"orbital_that_takes_the_carrier": "By Löwdin's projections at x = 0.5 and one k-point, which can make like atoms differ, it has 72% on Zr1 (mostly d), and 1% on the half of the atoms that is furthest from the defect.", "bonds_and_near_distances_that_change_most_Å_from_+2_to_+1": ["N4–Zr1 2.051 → 2.214", "N7–Zr1 2.863 → 2.705", "N1–Zr1 2.111 → 2.214", "Al2–N1 1.996 → 1.934", "N1–Al1 1.995 → 1.936", "N4–Al4 1.929 → 1.879"], "columns": "atom | place at x = 0, in Å from the defect's middle | move to x = 1, in Å | moments at x = 0 and 1, in μB | Bader charges likewise", "nearest_atoms": ["Zr1 | 1.31 0.75 0.43 | 0.04 0.03 -0.13 | 0.00 0.61 | 2.38 2.00", "H1 | -1.31 -0.75 -0.43 | -0.05 -0.03 -0.07 | 0.00 0.01 | 0.41 0.39", "N1 | -0.45 -0.27 -0.14 | -0.08 -0.05 0.00 | 0.00 0.05 | -2.04 -2.10", "N2 | 3.02 -0.17 -0.06 | 0.06 -0.07 -0.01 | 0.00 0.02 | -2.23 -2.29", "N3 | 1.37 2.70 -0.06 | -0.03 0.09 -0.01 | 0.00 0.02 | -2.23 -2.29", "Al1 | -1.89 0.88 0.64 | 0.03 -0.03 0.01 | 0.00 0.02 | 2.48 2.48", "Al2 | -0.18 -2.08 0.63 | -0.01 0.03 0.00 | 0.00 0.02 | 2.48 2.48", "N4 | 1.36 0.78 2.48 | 0.02 0.01 0.03 | 0.00 0.04 | -2.25 -2.36", "N5 | -3.30 -0.12 -0.03 | -0.01 0.00 0.01 | 0.00 0.00 | -2.47 -2.47", "Al3 | -0.21 -0.13 -2.16 | 0.00 0.00 0.06 | 0.00 0.02 | 2.48 2.48", "N6 | -1.75 -2.81 -0.03 | -0.01 -0.02 0.01 | 0.00 0.00 | -2.47 -2.47", "N7 | 1.39 0.80 -2.43 | 0.00 0.00 0.02 | 0.00 0.02 | -2.47 -2.48", "Al4 | 1.37 2.62 3.08 | 0.01 -0.03 -0.01 | 0.00 0.01 | 2.48 2.48"]}, "curves_in_HSE06": {"columns": "x | Q in u½Å | the cell's energy in eV above its own minimum, of Zr_Al–H_i(+2) | of Zr_Al–H_i(+1). Brackets mark a point that the curve leaves out, as one charge's electrons are changing their state there or before it, and a dash one that wasn't obtained.", "points": ["-1.83 | -3.07 | 2.623 | –", "-1.38 | -2.31 | 1.419 | –", "-0.93 | -1.56 | 0.616 | (2.132)", "-0.47 | -0.78 | 0.150 | 1.283", "0.00 | 0.00 | 0.000 | 0.596", "0.25 | 0.42 | 0.041 | 0.335", "0.50 | 0.84 | 0.159 | 0.149", "0.75 | 1.26 | 0.352 | 0.037", "1.00 | 1.67 | 0.615 | 0.000", "1.49 | 2.49 | 1.315 | 0.139", "2.01 | 3.36 | 2.333 | 0.599", "2.54 | 4.26 | 3.639 | 1.399", "3.11 | 5.20 | 5.288 | 2.599"]}, "host_crystal": {"primitive_cell_Å": ["3.1071 0.0000 0.0000", "-1.5536 2.6908 0.0000", "0.0000 0.0000 4.9789"], "supercell_matrix": [[-4, 0, 0], [1, -2, 2], [2, 5, 0]], "nearest_image_Å": 12.4, "means_over_directions_in_r²SCAN": {"optical_permittivity": 4.24, "static_permittivity": 8.23, "mean_longitudinal_optical_phonon_meV": 113}, "masses_of_one_band_and_valley_in_HSE06": {"electron": {"density_of_states": 0.3, "harmonic_mean": 0.3}, "hole": {"density_of_states": 1.6, "harmonic_mean": 0.64}}}, "notes_on_the_results": {"notes_with_values_in_HSE06_unless_they_name_another_method": ["This Zr_Al–H_i(+1) lies 0.18 eV above the lowest that was found at that charge, and so is metastable. The level between the two charges' lowest states is at 3.48 eV from the valence band's edge.", "Zr_Al–H_i(+1) is never the lowest charge (a negative U), by at least 1.07 eV: +2 and 0 are equal at 2.41 eV from the valence band's edge.", "In the search for starts this pair at +2 lay above its separated parts at every Fermi level, so there it isn't bound, and would last only while they can't move."]}, "run_times": ["HSE06 relaxation and search for lower electronic states in our DFT code, 4 runs (161 atoms): 16 to 29 s each on one H100.", "HSE06 in our DFT code: both charges' relaxations, the points of both curves, and the searches for lower electronic states (161 atoms): 166 s on one H100.", "HSE06 relaxation of the perfect supercell, and band edges in the primitive cell, in our DFT code (160 atoms): 16 s on one H200.", "HSE06 electron–phonon couplings with the band edges in our DFT code (161 atoms): 103 s on one H100.", "DD-r²SCAN in our DFT code: both charges' relaxations, the points of both curves, and the searches for lower electronic states (161 atoms): 203 s on one H100.", "DD-r²SCAN relaxation of the perfect supercell, and band edges in the primitive cell, in our DFT code (160 atoms): 17 s on one H200.", "HISS in our DFT code: both charges' relaxations, the points of both curves, and the searches for lower electronic states (161 atoms): 197 s on one H100.", "HISS relaxation of the perfect supercell, and band edges in the primitive cell, in our DFT code (160 atoms): 34 s on one H200.", "r²SCAN in our DFT code: both charges' relaxations, the points of both curves, and the searches for lower electronic states (161 atoms): 498 s on 32 vCPUs (Intel Xeon 6975P-C).", "r²SCAN relaxation of the perfect supercell, and band edges in the primitive cell, in our DFT code (160 atoms): 12 s on one H200."]}